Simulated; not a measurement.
{"material": "A free film of tetragonal (P4₂/nmc) Hf0.5Zr0.5O2 with (112) faces, 3 layers of cations thick, at its crystal's own lattice, bare", "series": ["A free film of tetragonal (P4₂/nmc) Hf0.5Zr0.5O2 with (112) faces, at its crystal's own lattice, bare. What changes is the thickness.", "A free film of a compound in the phase tetragonal (P4₂/nmc) with (112) faces, 3 layers of cations thick, at its crystal's own lattice, bare. What changes is the compound.", "A free film of Hf0.5Zr0.5O2 with faces that come from the fluorite cube's {110}, 3 layers of cations thick, at its crystal's own lattice, bare. What changes is the phase and its face."], "method": "Plane-wave PAW DFT in VASP 6.6.1, with static nuclei and a 600 eV cutoff, on a neutral periodic film of Hf3Zr3O12 with 14 Å of vacuum and a dipole correction. It was cut from the crystal's r²SCAN+rVV10 structure (indexed on a cell of 3.580, 3.580 and 5.181 Å at 90.0°, 90.0° and 90.0°), with a face of 5.062 × 7.243 Å at 90.0°. Hf and Zr fill alternate planes, which cross the film. Energies are on a 2×1 k-mesh that is shifted off Γ. Levels are on a 2×2 one with Γ, which can miss a band's edge, and so are HSE06's energies, as differences from r²SCAN+rVV10's. One-shot HSE06 is HSE06's energy and levels on r²SCAN+rVV10's orbitals, without self-consistency. There is no vibrational energy, substrate or electrode. The learned potential PET-MAD, with an electrostatic term of ours, relaxed 232 arrangements of a face on 1 cut between the layers of cations, with the inside held, and then 16 whole films. It also relaxed 18 starts made from the forms that like films take at another thickness or strain, in a smaller cell or in a like compound, or from its own with Hf and Zr exchanged. With steps from PET-MAD, r²SCAN+rVV10 relaxed 5 structures, and this is the lowest that keeps the phase. The others ended -1.52, -1.52, -1.52 and -1.53 eV from it. No larger cell was searched, and no other phase unless this film or a like one fell into it. It was held to the symmetry that it was cut with. The other functionals' values are single points on that structure and on its crystal's. By our own marks, a film keeps its phase if at most a twentieth of its middle layers' bonds break, as few are new, and as vectors they lie within 0.3 Å of the crystal's on average, and keep 40% of the differences between their lengths. A bond that moves by over 1.2 Å counts as broken.", "known_errors": ["r²SCAN+rVV10's bare surface energies, as means over Wulff shapes, against 17 measured on oxides, nearly all by calorimetry on powders: 28% off on average (our mark is 25%), and 7 are too large in size; the changes between them are 79% off (mark 50%), and 37 of 49 go the right way. This missed our marks. The measurements disagree too: monoclinic ZrO2 has 3.45 J/m² by its heat of solution (Radha et al., 2009), and 1.93 by that of adsorbing water (Drazin and Castro, 2015).", "r²SCAN+rVV10's shifts of the outer atoms, against 18 from diffraction on TiO2, Al2O3, MgO and ZnO: 64% off on average (our mark is 40%), and 12 are too large in size; 16 of 18 have the right sign. This missed our marks.", "The crystals' ionisation energies in HSE06, one-shot or self-consistent, against 9 from photoemission on oxides and GaN: 7% off on average (our mark is 10%), and 3 are too large in size; the changes between them are 71% off (mark 50%), and 24 of 27 go the right way. This missed our marks.", "A search with twice the effort, from another seed, found a lower form, by over 0.02 J/m², in 0 of 40 bare films that keep their phase. The largest gain was 0.00 J/m², or 0% of their mean surface energy.", "The records give the forms so found, but a film with no such start may have missed as much.", "In PBEsol, Quantum ESPRESSO's energies for each area differ from VASP's by 1.1% on average, in 82 of our bare films.", "On average over the 306 of our bare Hf0.5Zr0.5O2 films that had both, one-shot HSE06 differs from self-consistent HSE06 by 0.2% in the energy for each area, +0.05 eV (+0.6%) in the ionisation energy and +0.13 eV (+2.4%) in the gap."], "thickness_at_the_crystal's_density_nm": 0.54, "r²SCAN+rVV10_phase": "Of the 16 bonds that its middle has as cut, it has broken 0, and it has made 0 new. As vectors they lie 0.19 Å from the crystal's, and have 74% of the differences between their lengths. The coordination there is 4.7. So it keeps its phase, but only while its symmetry is held. Without its symmetry, the lowest film that was found lies 1.53 eV a cell (254 meV per cation) lower in r²SCAN+rVV10, at the same lattice. Of the 16 bonds that that one's middle has as cut, it has broken 2, and it has made 0 new. As vectors they lie 0.74 Å from the crystal's, and have -66% of the differences between their lengths. The coordination there is 5.8. So it has left its phase, as it was cut.", "energies": {"about": "The film's energy over that of its crystal, for the area of its two faces, so it's their mean.", "surface_energy_J_per_m2": {"r²SCAN+rVV10": 2.127, "r²SCAN": 1.888, "PBEsol": 1.778, "LDA": 2.031, "one-shot HSE06": 1.754, "HSE06": 1.751, "spread_as_percent_of_the_main_value": 18}, "the_compound's_usual_phase": "monoclinic (P2₁/c)", "the_film's_energy_over_that_phase's_crystal_meV_per_cation": {"r²SCAN+rVV10": 1717.9, "r²SCAN": 1554.4, "PBEsol": 1462.9, "LDA": 1634.5, "one-shot HSE06": 1463.8, "HSE06": 1460.7}, "its_own_crystal's_part_of_that_meV_per_cation": {"r²SCAN+rVV10": 94.9, "r²SCAN": 114.1, "PBEsol": 106.6, "LDA": 84.7, "one-shot HSE06": 125.9, "HSE06": 124.8}}, "r²SCAN+rVV10_stress": {"about": "The film's stress beyond its crystal's, as the mean of its two faces. It's positive where a face would shrink, and x is along the cell's first axis.", "surface_stress_N_per_m": {"xx": -3.24, "yy": 4.4, "xy": -0.01}}, "levels_eV": {"the_top's_vacuum_over_the_bottom's": {"r²SCAN+rVV10": 0.0, "r²SCAN": 0.0, "PBEsol": 0.0, "LDA": 0.0, "HSE06": 0.0}, "about_the_edges": "Against the vacuum beside each face. The film's own edges are its last filled and first empty levels, wherever in the film they lie. The crystal's edges are those of the bulk, placed by the mean potential at the middle layers' cations, so they leave out surface states and confinement.", "the_film's_own_edges": {"r²SCAN+rVV10": {"top": {"ionisation_energy": 5.97, "electron_affinity": 2.16}, "bottom": {"ionisation_energy": 5.97, "electron_affinity": 2.16}, "gap": 3.81}, "one-shot HSE06": {"top": {"ionisation_energy": 6.71, "electron_affinity": 1.69}, "bottom": {"ionisation_energy": 6.71, "electron_affinity": 1.69}, "gap": 5.02}, "HSE06": {"top": {"ionisation_energy": 6.65, "electron_affinity": 1.76}, "bottom": {"ionisation_energy": 6.65, "electron_affinity": 1.76}, "gap": 4.89}}, "the_crystal's_edges": {"r²SCAN+rVV10": {"top": {"ionisation_energy": 6.56, "electron_affinity": 1.74}, "bottom": {"ionisation_energy": 6.56, "electron_affinity": 1.74}, "gap": 4.82}, "one-shot HSE06": {"top": {"ionisation_energy": 7.27, "electron_affinity": 1.23}, "bottom": {"ionisation_energy": 7.27, "electron_affinity": 1.23}, "gap": 6.04}, "HSE06": {"top": {"ionisation_energy": 7.24, "electron_affinity": 1.3}, "bottom": {"ionisation_energy": 7.24, "electron_affinity": 1.3}, "gap": 5.94}}}, "r²SCAN+rVV10_structure": {"about": "Coordinations are Hoppe's effective ones, with their weighted bond lengths. An anion's charge is Bader's, with its hydrogens'. A face's anions are those down to 1.2 Å under its outer layer of cations.", "space_group_within_0.05_A": "P2", "its_cut_leaves_two_like_faces": true, "the_crystal": {"coordination": 6.7, "bond_A": 2.15, "bader_charge_e": 2.68, "anions": ["8 O on 4 cations at 2.22 Å, -1.34 e"]}, "layers_of_cations_from_the_top": {"coordination": [4.8, 4.7, 4.8], "bond_A": [2.051, 2.041, 2.051], "bader_charge_e": [2.59, 2.61, 2.59]}, "spacings_between_them_A": [1.697, 1.697], "their_changes_from_the_crystal's_percent": [-6.2, -6.2], "each_face's_anions_and_any_foreign_ones_inside": {"top": ["4 O on 2 cations at 2.02 Å, -1.27 e"], "bottom": ["4 O on 2 cations at 2.02 Å, -1.27 e"]}, "cell_A": [[5.062, 0.0, 0.0], [0.0, 7.243, 0.0], [0.0, 0.0, 18.5]], "fractional_positions": {"O": "0.3341 0.3298 0.6224; 0.6643 0.8340 0.6162; 0.8140 0.2755 0.5915; 0.1814 0.7601 0.5899; 0.2623 0.0827 0.5090; 0.7449 0.5689 0.5070; 0.7449 0.0349 0.4930; 0.2623 0.5211 0.4910; 0.1814 0.8437 0.4101; 0.8140 0.3283 0.4085; 0.6643 0.7698 0.3838; 0.3341 0.2740 0.3776", "Zr": "0.4698 0.5784 0.5922; 0.9818 0.8019 0.5000; 0.4698 0.0254 0.4078", "Hf": "0.5345 0.0881 0.5913; 0.0075 0.3019 0.5000; 0.5345 0.5157 0.4087"}}, "run_times": ["a crystal's r²SCAN+rVV10 relaxation in VASP, with steps from PET-MAD, 5 runs (12 to 24 atoms): 246 to 776 s each on 16 vCPUs (AMD EPYC, Intel Xeon).", "a search of the faces with the learned potential PET-MAD, 2 runs (18 atoms): 68 to 158 s each on 16 vCPUs (AMD EPYC, Intel Xeon).", "a film's r²SCAN+rVV10 relaxation in VASP, with steps from PET-MAD, 5 runs (18 atoms): 251 to 1,981 s each on 8 vCPUs (AMD EPYC).", "relaxations with the learned potential PET-MAD, 2 runs (18 atoms): 57 to 58 s each on 8 vCPUs (AMD EPYC).", "a film's single points in VASP, in r²SCAN+rVV10, r²SCAN, PBEsol and the LDA, with Bader's charges by critic2 (18 atoms): 306 s on 8 vCPUs (AMD EPYC).", "a film's one-shot HSE06 single point in VASP, after one in r²SCAN+rVV10 (18 atoms): 195 s on 16 vCPUs (AMD EPYC).", "a film's HSE06 single point in VASP, after one in r²SCAN+rVV10 (18 atoms): 726 s on 16 vCPUs (AMD EPYC).", "a crystal's single points in VASP, in r²SCAN+rVV10, r²SCAN, PBEsol and the LDA, with Bader's charges by critic2 (12 atoms): 160 s on 8 vCPUs (Intel Xeon).", "a crystal's one-shot HSE06 single point in VASP, after one in r²SCAN+rVV10, 3 runs (12 atoms): 203 to 254 s each on 8 vCPUs (AMD EPYC).", "a crystal's HSE06 single point in VASP, after one in r²SCAN+rVV10, 3 runs (12 atoms): 899 to 1,123 s each on 32 vCPUs (AMD EPYC).", "a crystal's single points in VASP, in r²SCAN+rVV10, r²SCAN, PBEsol and the LDA, with Bader's charges by critic2, 2 runs (12 atoms): 192 to 322 s each on 16 vCPUs (AMD EPYC)."]}